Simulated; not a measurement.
{"formula": "SrNi4In2", "space_group": "I4/mcm", "property": "magnetic moments under pressure", "method": {"name": "r²SCAN, from cells of slightly less and more volume with the shape and atoms relaxed, at 0 K", "program": "dft", "known_error": "In our tests of r²SCAN on three strongly magnetic metals, the net moment's fall with pressure was within 12% of the measured one in two of them, but three times too small in YFe₂, and in 29 crystals whose d ln m/d ln V was 1 or more, another meta-GGA found no magnetic order in half, and typically differed by a factor of two in the rest."}, "caution": "The crystal's structure or ground state is in some doubt; see the notes after the results.", "structure": {"cell": {"a": 7.925, "c": 7.81}, "sites": [["Sr", "4a", 0, 0, 0.25], ["Ni", "16l", 0.1173, 0.6173, 0.1535], ["In", "8h", 0.3236, 0.8236, 0]], "relaxed_in": "r²SCAN", "starting_structure": "a calculated one from the Alexandria database"}, "values": {"log_moment_slope_with_log_volume": 5.0, "hydrostatic_bulk_modulus_GPa": 84.5}, "ground_state": {"method": "r²SCAN", "program": "dft", "energy_above_hull_meV_per_atom": 80, "magnetic_order": "antiferromagnetic", "kind_of_order_is_decided_in_this_method": false}, "notes_on_the_results": {"notes": ["With 2% less and more volume (steps of 0.02 in ln V), and the shape and atoms relaxed, in the same magnetic order, the pressure changes by +1.73 and −1.65 GPa, which is a bulk modulus of 84.5 GPa. Each 1% of volume changes a by 0.36% and c by 0.28%.", "The integral of the spin density's size, which is 0.25 μB per atom, changes by −12.07% when squeezed and by +7.94% when stretched, so d ln m/d ln V is 5.00.", "The remaining notes are on the crystal's structure and ground state.", "The magnetic order is undecided, since the lowest states are too close to rank with confidence. DFT often gives a metal weak moments that the real one lacks, so this one's may not be real.", "In its magnetic order, a distortion strains the crystal by up to 0.2%, which is averaged out in the structure that is given."]}, "run_times": {"this_property": ["r²SCAN relaxation in a fixed cell, 8 runs (28 atoms, 240 k-points, spin-polarised): from 92 s (4 steps) to 6.4 min (3 steps) on 16 vCPUs, summing to 25 min."]}}